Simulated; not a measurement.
{"material": "amorphous Si₀.₈In₀.₂O₁.₉ on GaN", "family": "amorphous insulators on GaN and silicon carbide", "design": {"channel": "GaN", "host": "Si", "guest": "In", "share": 0.2, "nitrogen": 0}, "what": "one periodic stack of amorphous Si₀.₈In₀.₂O₁.₉ and GaN(0001), with two interfaces", "formula": "Ga120In8H18N120O85Si32", "method": "Quenched from the melt with the learned potential PET-MAD, and partly relaxed in r²SCAN with the channel's inner planes held. The barriers use this stack's line-up, HSE06 edges for the channel, and dielectric-dependent PBE0 edges for the vibrating glass. The channel is two mirrored halves, whose backs are capped with hydrogen and face each other across a gap.", "check_against_measurements": {"summary": "Barriers for holes were compared with 18 photoemission values from three groups, mostly of simple oxides on GaN. A change of insulator within one group's values was 0.63 eV off, against 1.03 eV for predicting no change, but among the metal oxides alone it was hardly better than predicting no change. Barriers for electrons failed the same check (1.6 eV off, no better than no change), and oxynitrides, the interface's own dipole and the other properties are unchecked.", "properties": {"barrier for holes": {"bar": "missed, with an error in a change of 0.63 eV, where 0.5 was allowed and predicting no change gives 1.03", "least_change_taken_as_resolved": "0.65 eV"}}, "failed": {"barrier for electrons": "an error in a change of 1.63 eV, against a bar of 0.50 and 1.60 for predicting no change"}}, "known_limit": "Against 12 measured cases on GaN and SiC, ten of this method's conduction edges were within about 0.8 eV, as often high as low. MgO's was about 3 eV too low, and that of an oxide of Al and Ti 1.5 eV too high. So a change in the barrier for electrons between insulators was no better than predicting none.", "caveats": ["By our own rule, a cell is partly crystallised if its cations' strongest Bragg peak is over half a perfect crystal's. Glassy ones have 0.15 to 0.4 of it, and some lie between.", "The hybrid's gaps of these glasses can miss those of real films by about 2 eV either way. Silica's is 9.9 eV against a measured 8.9 (Afanas'ev and Stesmans, 2000), and MgO's barriers on GaN are 2.3 eV for holes and 0.1 for electrons, against a measured 1.2 and 2.8 (Supardan and colleagues, 2019)."], "against_photoemission": "This very pair wasn't compared. In the check's SiO₂ on GaN, the barrier for holes is within 0.1 eV of the median of 2 series of measurements (whose values span 1.2 eV). This design may miss by another amount.", "quench_ps": 13.8, "partly_crystallised": false, "strongest_bragg_peak_of_the_cations": 0.278, "barriers_ev": {"electrons": 1.926, "holes": 2.012}, "r2scan_gap_at_one_k_point_ev": 1.888, "largest_force_left_ev_angstrom": 0.13, "structure_from_learned_potential": {"lattice_angstrom": [[9.567, 5.524, 0.0], [-9.567, 5.524, 0.0], [0.0, 0.0, 45.968]], "sites_fractional": [["Ga", 0.9942, 0.4994, 0.6048], ["Ga", 0.1657, 0.8364, 0.611], ["Ga", 0.9987, 0.0068, 0.6114], ["Ga", 0.1615, 0.3357, 0.6122], ["Ga", 0.3271, 0.661, 0.6136], ["Ga", 0.3323, 0.1681, 0.6112], ["Ga", 0.4978, 0.4981, 0.6114], ["Ga", 0.6723, 0.8311, 0.6104], ["Ga", 0.497, 0.9994, 0.6084], ["Ga", 0.6633, 0.3313, 0.6085], ["Ga", 0.836, 0.6663, 0.6103], ["Ga", 0.8249, 0.1617, 0.6105], ["N", 0.1638, 0.6672, 0.5971], ["N", 0.3318, 0.0006, 0.5952], ["N", 0.1661, 0.1713, 0.5976], ["N", 0.3311, 0.4994, 0.5971], ["N", 0.4982, 0.8288, 0.5993], ["N", 0.4971, 0.3327, 0.5964], ["N", 0.6665, 0.6611, 0.5963], ["N", 0.8318, 0.001, 0.5955], ["N", 0.6615, 0.1632, 0.5945], ["N", 0.8287, 0.498, 0.5945], ["N", 0.0003, 0.839, 0.5972], ["N", 0.9917, 0.33, 0.5962], ["Ga", 0.168, 0.6682, 0.554], ["Ga", 0.3333, 0.0008, 0.5536], ["Ga", 0.1667, 0.1674, 0.5548], ["Ga", 0.3332, 0.4998, 0.5548], ["Ga", 0.4998, 0.8322, 0.555], ["Ga", 0.4991, 0.3332, 0.5542], ["Ga", 0.6664, 0.6651, 0.5542], ["Ga", 0.8334, 0.0002, 0.5539], ["Ga", 0.6664, 0.1662, 0.5532], ["Ga", 0.8318, 0.4998, 0.5527], ["Ga", 0.0003, 0.8347, 0.5546], ["Ga", 0.9989, 0.3314, 0.5536], ["N", 0.0, 0.5, 0.54], ["N", 0.1667, 0.8333, 0.54], ["N", 0.0, 0.0, 0.54], ["N", 0.1667, 0.3333, 0.54], ["N", 0.3333, 0.6667, 0.54], ["N", 0.3333, 0.1667, 0.54], ["N", 0.5, 0.5, 0.54], ["N", 0.6667, 0.8333, 0.54], ["N", 0.5, 0.0, 0.54], ["N", 0.6667, 0.3333, 0.54], ["N", 0.8333, 0.6667, 0.54], ["N", 0.8333, 0.1667, 0.54], ["Ga", 0.0, 0.5, 0.4974], ["Ga", 0.1667, 0.8333, 0.4974], ["Ga", 0.0, 0.0, 0.4974], ["Ga", 0.1667, 0.3333, 0.4974], ["Ga", 0.3333, 0.6667, 0.4974], ["Ga", 0.3333, 0.1667, 0.4974], ["Ga", 0.5, 0.5, 0.4974], ["Ga", 0.6667, 0.8333, 0.4974], ["Ga", 0.5, 0.0, 0.4974], ["Ga", 0.6667, 0.3333, 0.4974], ["Ga", 0.8333, 0.6667, 0.4974], ["Ga", 0.8333, 0.1667, 0.4974], ["N", 0.1667, 0.6667, 0.4834], ["N", 0.3333, 1.0, 0.4834], ["N", 0.1667, 0.1667, 0.4834], ["N", 0.3333, 0.5, 0.4834], ["N", 0.5, 0.8333, 0.4834], ["N", 0.5, 0.3333, 0.4834], ["N", 0.6667, 0.6667, 0.4834], ["N", 0.8333, 1.0, 0.4834], ["N", 0.6667, 0.1667, 0.4834], ["N", 0.8333, 0.5, 0.4834], ["N", 0.0, 0.8333, 0.4834], ["N", 1.0, 0.3333, 0.4834], ["Ga", 0.1667, 0.6667, 0.4409], ["Ga", 0.3333, 1.0, 0.4409], ["Ga", 0.1667, 0.1667, 0.4409], ["Ga", 0.3333, 0.5, 0.4409], ["Ga", 0.5, 0.8333, 0.4409], ["Ga", 0.5, 0.3333, 0.4409], ["Ga", 0.6667, 0.6667, 0.4409], ["Ga", 0.8333, 1.0, 0.4409], ["Ga", 0.6667, 0.1667, 0.4409], ["Ga", 0.8333, 0.5, 0.4409], ["Ga", 0.0, 0.8333, 0.4409], ["Ga", 1.0, 0.3333, 0.4409], ["N", 0.0, 0.5, 0.427], ["N", 0.1667, 0.8333, 0.427], ["N", 0.0, 0.0, 0.427], ["N", 0.1667, 0.3333, 0.427], ["N", 0.3333, 0.6667, 0.427], ["N", 0.3333, 0.1667, 0.427], ["N", 0.5, 0.5, 0.427], ["N", 0.6667, 0.8333, 0.427], ["N", 0.5, 0.0, 0.427], ["N", 0.6667, 0.3333, 0.427], ["N", 0.8333, 0.6667, 0.427], ["N", 0.8333, 0.1667, 0.427], ["Ga", 0.0, 0.5, 0.3844], ["Ga", 0.1667, 0.8333, 0.3844], ["Ga", 0.0, 0.0, 0.3844], ["Ga", 0.1667, 0.3333, 0.3844], ["Ga", 0.3333, 0.6667, 0.3844], ["Ga", 0.3333, 0.1667, 0.3844], ["Ga", 0.5, 0.5, 0.3844], ["Ga", 0.6667, 0.8333, 0.3844], ["Ga", 0.5, 0.0, 0.3844], ["Ga", 0.6667, 0.3333, 0.3844], ["Ga", 0.8333, 0.6667, 0.3844], ["Ga", 0.8333, 0.1667, 0.3844], ["N", 0.1667, 0.6667, 0.3704], ["N", 0.3333, 1.0, 0.3704], ["N", 0.1667, 0.1667, 0.3704], ["N", 0.3333, 0.5, 0.3704], ["N", 0.5, 0.8333, 0.3704], ["N", 0.5, 0.3333, 0.3704], ["N", 0.6667, 0.6667, 0.3704], ["N", 0.8333, 1.0, 0.3704], ["N", 0.6667, 0.1667, 0.3704], ["N", 0.8333, 0.5, 0.3704], ["N", 0.0, 0.8333, 0.3704], ["N", 1.0, 0.3333, 0.3704], ["H", 0.3333, 1.0, 0.3483], ["H", 0.1667, 0.1667, 0.3483], ["H", 0.3333, 0.5, 0.3483], ["H", 0.5, 0.8333, 0.3483], ["H", 0.6667, 0.6667, 0.3483], ["H", 0.6667, 0.1667, 0.3483], ["H", 0.8333, 0.5, 0.3483], ["H", 0.0, 0.8333, 0.3483], ["H", 1.0, 0.3333, 0.3483], ["Ga", 0.0019, 0.5056, 0.0012], ["Ga", 0.1711, 0.836, 0.0], ["Ga", 0.0013, 0.0014, 0.0067], ["Ga", 0.1657, 0.3368, 0.0027], ["Ga", 0.3353, 0.6726, 0.0017], ["Ga", 0.3365, 0.1664, 0.0001], ["Ga", 0.491, 0.4955, 0.9985], ["Ga", 0.6655, 0.8351, 0.9963], ["Ga", 0.5074, 0.0036, 0.0002], ["Ga", 0.67, 0.3364, 0.0008], ["Ga", 0.8304, 0.6641, 0.9972], ["Ga", 0.8344, 0.1712, 0.0023], ["N", 0.1678, 0.6698, 0.015], ["N", 0.3383, 0.001, 0.014], ["N", 0.1683, 0.1697, 0.0145], ["N", 0.3311, 0.5022, 0.0149], ["N", 0.5068, 0.838, 0.0145], ["N", 0.5004, 0.3346, 0.0135], ["N", 0.6622, 0.6651, 0.0111], ["N", 0.8336, 0.0021, 0.0134], ["N", 0.6704, 0.1705, 0.0159], ["N", 0.8349, 0.5043, 0.0143], ["N", 0.9984, 0.8325, 0.0131], ["N", 1.0, 0.3353, 0.0154], ["Ga", 0.1671, 0.6669, 0.0568], ["Ga", 0.3345, 0.9998, 0.0563], ["Ga", 0.1685, 0.1682, 0.0575], ["Ga", 0.3341, 0.5012, 0.0569], ["Ga", 0.5018, 0.8346, 0.0563], ["Ga", 0.5005, 0.3339, 0.0561], ["Ga", 0.6659, 0.6665, 0.0548], ["Ga", 0.8311, 0.9996, 0.0569], ["Ga", 0.6665, 0.1671, 0.0573], ["Ga", 0.8334, 0.5005, 0.0563], ["Ga", 0.9994, 0.8307, 0.0566], ["Ga", 0.9998, 0.3339, 0.0573], ["N", 0.0, 0.5, 0.0704], ["N", 0.1667, 0.8333, 0.0704], ["N", 0.0, 0.0, 0.0704], ["N", 0.1667, 0.3333, 0.0704], ["N", 0.3333, 0.6667, 0.0704], ["N", 0.3333, 0.1667, 0.0704], ["N", 0.5, 0.5, 0.0704], ["N", 0.6667, 0.8333, 0.0704], ["N", 0.5, 0.0, 0.0704], ["N", 0.6667, 0.3333, 0.0704], ["N", 0.8333, 0.6667, 0.0704], ["N", 0.8333, 0.1667, 0.0704], ["Ga", 0.0, 0.5, 0.113], ["Ga", 0.1667, 0.8333, 0.113], ["Ga", 0.0, 0.0, 0.113], ["Ga", 0.1667, 0.3333, 0.113], ["Ga", 0.3333, 0.6667, 0.113], ["Ga", 0.3333, 0.1667, 0.113], ["Ga", 0.5, 0.5, 0.113], ["Ga", 0.6667, 0.8333, 0.113], ["Ga", 0.5, 0.0, 0.113], ["Ga", 0.6667, 0.3333, 0.113], ["Ga", 0.8333, 0.6667, 0.113], ["Ga", 0.8333, 0.1667, 0.113], ["N", 0.1667, 0.6667, 0.1269], ["N", 0.3333, 1.0, 0.1269], ["N", 0.1667, 0.1667, 0.1269], ["N", 0.3333, 0.5, 0.1269], ["N", 0.5, 0.8333, 0.1269], ["N", 0.5, 0.3333, 0.1269], ["N", 0.6667, 0.6667, 0.1269], ["N", 0.8333, 1.0, 0.1269], ["N", 0.6667, 0.1667, 0.1269], ["N", 0.8333, 0.5, 0.1269], ["N", 0.0, 0.8333, 0.1269], ["N", 1.0, 0.3333, 0.1269], ["Ga", 0.1667, 0.6667, 0.1695], ["Ga", 0.3333, 1.0, 0.1695], ["Ga", 0.1667, 0.1667, 0.1695], ["Ga", 0.3333, 0.5, 0.1695], ["Ga", 0.5, 0.8333, 0.1695], ["Ga", 0.5, 0.3333, 0.1695], ["Ga", 0.6667, 0.6667, 0.1695], ["Ga", 0.8333, 1.0, 0.1695], ["Ga", 0.6667, 0.1667, 0.1695], ["Ga", 0.8333, 0.5, 0.1695], ["Ga", 0.0, 0.8333, 0.1695], ["Ga", 1.0, 0.3333, 0.1695], ["N", 0.0, 0.5, 0.1834], ["N", 0.1667, 0.8333, 0.1834], ["N", 0.0, 0.0, 0.1834], ["N", 0.1667, 0.3333, 0.1834], ["N", 0.3333, 0.6667, 0.1834], ["N", 0.3333, 0.1667, 0.1834], ["N", 0.5, 0.5, 0.1834], ["N", 0.6667, 0.8333, 0.1834], ["N", 0.5, 0.0, 0.1834], ["N", 0.6667, 0.3333, 0.1834], ["N", 0.8333, 0.6667, 0.1834], ["N", 0.8333, 0.1667, 0.1834], ["Ga", 0.0, 0.5, 0.226], ["Ga", 0.1667, 0.8333, 0.226], ["Ga", 0.0, 0.0, 0.226], ["Ga", 0.1667, 0.3333, 0.226], ["Ga", 0.3333, 0.6667, 0.226], ["Ga", 0.3333, 0.1667, 0.226], ["Ga", 0.5, 0.5, 0.226], ["Ga", 0.6667, 0.8333, 0.226], ["Ga", 0.5, 0.0, 0.226], ["Ga", 0.6667, 0.3333, 0.226], ["Ga", 0.8333, 0.6667, 0.226], ["Ga", 0.8333, 0.1667, 0.226], ["N", 0.1667, 0.6667, 0.2399], ["N", 0.3333, 1.0, 0.2399], ["N", 0.1667, 0.1667, 0.2399], ["N", 0.3333, 0.5, 0.2399], ["N", 0.5, 0.8333, 0.2399], ["N", 0.5, 0.3333, 0.2399], ["N", 0.6667, 0.6667, 0.2399], ["N", 0.8333, 1.0, 0.2399], ["N", 0.6667, 0.1667, 0.2399], ["N", 0.8333, 0.5, 0.2399], ["N", 0.0, 0.8333, 0.2399], ["N", 1.0, 0.3333, 0.2399], ["H", 0.3333, 1.0, 0.2621], ["H", 0.1667, 0.1667, 0.2621], ["H", 0.3333, 0.5, 0.2621], ["H", 0.5, 0.8333, 0.2621], ["H", 0.6667, 0.6667, 0.2621], ["H", 0.6667, 0.1667, 0.2621], ["H", 0.8333, 0.5, 0.2621], ["H", 0.0, 0.8333, 0.2621], ["H", 1.0, 0.3333, 0.2621], ["O", 0.7964, 0.0105, 0.8443], ["O", 0.1625, 0.8199, 0.9617], ["O", 0.9902, 0.2005, 0.807], ["O", 0.7838, 0.5473, 0.6948], ["Si", 0.659, 0.4612, 0.876], ["O", 0.4683, 0.0171, 0.879], ["Si", 0.2054, 0.4883, 0.6709], ["Si", 0.9123, 0.6706, 0.6783], ["O", 0.257, 0.7022, 0.7284], ["O", 0.5278, 0.4853, 0.8796], ["O", 0.6803, 0.1783, 0.9138], ["O", 0.1224, 0.3572, 0.6494], ["O", 0.0039, 0.7272, 0.9149], ["O", 0.2275, 0.4371, 0.8006], ["Si", 0.3008, 0.1354, 0.9284], ["O", 0.009, 0.7386, 0.8433], ["Si", 0.4714, 0.5037, 0.6838], ["Si", 0.9901, 0.5528, 0.7783], ["O", 0.6852, 0.3164, 0.6471], ["O", 0.9975, 0.5632, 0.7435], ["O", 0.2559, 0.2554, 0.9197], ["O", 0.6492, 0.1837, 0.6949], ["O", 0.0592, 0.8547, 0.7505], ["Si", 0.8831, 0.0327, 0.8762], ["Si", 0.2885, 0.3902, 0.9399], ["O", 0.3298, 0.5458, 0.8661], ["O", 0.5733, 0.6661, 0.6941], ["Si", 0.366, 0.6947, 0.9294], ["In", 0.1142, 0.9364, 0.7086], ["Si", 0.0795, 0.3393, 0.7863], ["O", 0.4158, 0.7031, 0.8052], ["O", 0.4652, 0.5021, 0.8243], ["O", 0.3213, 0.9974, 0.6982], ["Si", 0.1056, 0.614, 0.7159], ["O", 0.9788, 0.4042, 0.7857], ["O", 0.8226, 0.6355, 0.9586], ["Si", 0.1137, 0.1652, 0.7443], ["O", 0.0187, 0.4897, 0.9622], ["O", 0.9834, 0.0328, 0.6508], ["In", 0.3933, 0.9074, 0.7324], ["Si", 0.0539, 0.9618, 0.7728], ["O", 0.3102, 0.0601, 0.8426], ["O", 0.5871, 0.0894, 0.7474], ["O", 0.5224, 0.8842, 0.7034], ["O", 0.6773, 0.3133, 0.962], ["O", 0.1123, 0.6694, 0.7992], ["O", 0.849, 0.2119, 0.9596], ["O", 0.2912, 0.5211, 0.9226], ["In", 0.1052, 0.9565, 0.8464], ["O", 0.7098, 0.7451, 0.7921], ["O", 0.569, 0.0345, 0.9624], ["O", 0.3795, 0.9388, 0.776], ["O", 0.525, 0.7713, 0.9167], ["Si", 0.5335, 0.0513, 0.7876], ["O", 0.7012, 0.5992, 0.7444], ["In", 0.1307, 0.4394, 0.8785], ["O", 0.7602, 0.5179, 0.904], ["Si", 0.8906, 0.1798, 0.8347], ["Si", 0.3925, 0.5514, 0.7995], ["O", 0.1097, 0.3018, 0.7539], ["O", 0.4986, 0.4858, 0.6505], ["O", 0.9839, 0.2046, 0.8657], ["Si", 0.6922, 0.8397, 0.9239], ["O", 0.333, 0.1476, 0.6508], ["O", 0.5694, 0.2099, 0.7938], ["O", 0.73, 0.5187, 0.844], ["Si", 0.3398, 0.0143, 0.6626], ["O", 0.8432, 0.2227, 0.7345], ["O", 0.4579, 0.1984, 0.9167], ["O", 0.6673, 0.0113, 0.7901], ["O", 0.6432, 0.8062, 0.7425], ["O", 0.263, 0.7508, 0.9167], ["O", 0.2856, 0.1236, 0.9629], ["O", 0.7818, 0.9845, 0.9041], ["O", 0.2653, 0.8023, 0.8484], ["O", 0.4163, 0.4375, 0.9617], ["O", 0.9996, 0.9106, 0.8053], ["O", 0.4667, 0.5535, 0.7682], ["O", 0.8437, 0.5357, 0.7913], ["Si", 0.5525, 0.1679, 0.8944], ["O", 0.3131, 0.4641, 0.6911], ["Si", 0.6701, 0.4781, 0.7205], ["O", 0.7281, 0.811, 0.6467], ["O", 0.497, 0.0382, 0.6508], ["Si", 0.4793, 0.569, 0.8571], ["In", 0.7163, 0.355, 0.8179], ["O", 0.606, 0.7306, 0.8556], ["Si", 0.8518, 0.9141, 0.6679], ["O", 0.6924, 0.3611, 0.7365], ["In", 0.836, 0.6932, 0.8158], ["Si", 0.6611, 0.1729, 0.6607], ["Si", 0.7003, 0.2233, 0.728], ["Si", 0.1627, 0.817, 0.9272], ["O", 0.921, 0.8237, 0.6842], ["O", 0.6111, 0.2956, 0.871], ["O", 0.2162, 0.8706, 0.6493], ["O", 0.0623, 0.5312, 0.85], ["Si", 0.6828, 0.1822, 0.9488], ["O", 0.7786, 0.938, 0.6969], ["O", 0.9138, 0.6442, 0.6444], ["O", 0.374, 0.7042, 0.9639], ["O", 0.0555, 0.7101, 0.6965], ["O", 0.136, 0.3301, 0.9606], ["O", 0.8111, 0.2618, 0.8371], ["Si", 0.6167, 0.8171, 0.706], ["In", 0.5971, 0.8531, 0.823], ["Si", 0.0011, 0.3529, 0.947], ["O", 0.9557, 0.0237, 0.756], ["O", 0.2932, 0.6321, 0.6523], ["Si", 0.8392, 0.659, 0.9241], ["O", 0.7184, 0.8719, 0.9584], ["O", 0.0911, 0.4954, 0.693], ["Si", 0.1174, 0.6794, 0.8351], ["O", 0.7657, 0.1232, 0.6486], ["O", 0.5043, 0.9913, 0.8251], ["O", 0.192, 0.119, 0.7694], ["O", 0.0043, 0.3488, 0.9131], ["O", 0.5172, 0.4173, 0.7061], ["In", 0.7712, 0.0304, 0.752], ["O", 0.7622, 0.7466, 0.9148], ["Si", 0.3838, 0.9674, 0.848], ["O", 0.215, 0.9774, 0.9147], ["O", 0.1359, 0.1328, 0.712], ["O", 0.98, 0.9655, 0.876], ["Si", 0.6276, 0.6704, 0.762]]}, "structure_after_r2scan": {"lattice_angstrom": [[9.567, 5.524, 0.0], [-9.567, 5.524, 0.0], [0.0, 0.0, 45.968]], "sites_fractional": [["Ga", 0.9954, 0.4993, 0.6053], ["Ga", 0.1669, 0.8355, 0.6109], ["Ga", 0.9994, 0.006, 0.6112], ["Ga", 0.1629, 0.3357, 0.6119], ["Ga", 0.3284, 0.6603, 0.6135], ["Ga", 0.3329, 0.1673, 0.611], ["Ga", 0.4991, 0.4977, 0.6113], ["Ga", 0.6734, 0.8304, 0.6103], ["Ga", 0.498, 0.9991, 0.6082], ["Ga", 0.6645, 0.3311, 0.6085], ["Ga", 0.8375, 0.6658, 0.6103], ["Ga", 0.826, 0.1615, 0.6102], ["N", 0.1651, 0.6665, 0.5971], ["N", 0.3328, 0.0001, 0.5952], ["N", 0.167, 0.1709, 0.5976], ["N", 0.3326, 0.4992, 0.597], ["N", 0.4995, 0.8287, 0.5993], ["N", 0.498, 0.3321, 0.5964], ["N", 0.6679, 0.6609, 0.5964], ["N", 0.8324, 0.0005, 0.5955], ["N", 0.6624, 0.163, 0.5945], ["N", 0.83, 0.4976, 0.5946], ["N", 0.0014, 0.8383, 0.5972], ["N", 0.9929, 0.3302, 0.5963], ["Ga", 0.1681, 0.6682, 0.554], ["Ga", 0.3334, 0.0008, 0.5536], ["Ga", 0.1668, 0.1674, 0.5548], ["Ga", 0.3333, 0.4998, 0.5548], ["Ga", 0.4999, 0.8322, 0.555], ["Ga", 0.4991, 0.3332, 0.5542], ["Ga", 0.6665, 0.6651, 0.5542], ["Ga", 0.8335, 0.0002, 0.5539], ["Ga", 0.6665, 0.1663, 0.5531], ["Ga", 0.8318, 0.4998, 0.5528], ["Ga", 0.0004, 0.8347, 0.5546], ["Ga", 0.999, 0.3314, 0.5537], ["N", 0.0, 0.5, 0.54], ["N", 0.1667, 0.8333, 0.54], ["N", 0.0, 0.0, 0.54], ["N", 0.1667, 0.3333, 0.54], ["N", 0.3333, 0.6667, 0.54], ["N", 0.3333, 0.1667, 0.54], ["N", 0.5, 0.5, 0.54], ["N", 0.6667, 0.8333, 0.54], ["N", 0.5, 0.0, 0.54], ["N", 0.6667, 0.3333, 0.54], ["N", 0.8333, 0.6667, 0.54], ["N", 0.8333, 0.1667, 0.54], ["Ga", 0.0, 0.5, 0.4974], ["Ga", 0.1667, 0.8333, 0.4974], ["Ga", 0.0, 0.0, 0.4974], ["Ga", 0.1667, 0.3333, 0.4974], ["Ga", 0.3333, 0.6667, 0.4974], ["Ga", 0.3333, 0.1667, 0.4974], ["Ga", 0.5, 0.5, 0.4974], ["Ga", 0.6667, 0.8333, 0.4974], ["Ga", 0.5, 0.0, 0.4974], ["Ga", 0.6667, 0.3333, 0.4974], ["Ga", 0.8333, 0.6667, 0.4974], ["Ga", 0.8333, 0.1667, 0.4974], ["N", 0.1667, 0.6667, 0.4834], ["N", 0.3333, 1.0, 0.4834], ["N", 0.1667, 0.1667, 0.4834], ["N", 0.3333, 0.5, 0.4834], ["N", 0.5, 0.8333, 0.4834], ["N", 0.5, 0.3333, 0.4834], ["N", 0.6667, 0.6667, 0.4834], ["N", 0.8333, 1.0, 0.4834], ["N", 0.6667, 0.1667, 0.4834], ["N", 0.8333, 0.5, 0.4834], ["N", 0.0, 0.8333, 0.4834], ["N", 1.0, 0.3333, 0.4834], ["Ga", 0.1667, 0.6667, 0.4409], ["Ga", 0.3333, 1.0, 0.4409], ["Ga", 0.1667, 0.1667, 0.4409], ["Ga", 0.3333, 0.5, 0.4409], ["Ga", 0.5, 0.8333, 0.4409], ["Ga", 0.5, 0.3333, 0.4409], ["Ga", 0.6667, 0.6667, 0.4409], ["Ga", 0.8333, 1.0, 0.4409], ["Ga", 0.6667, 0.1667, 0.4409], ["Ga", 0.8333, 0.5, 0.4409], ["Ga", 0.0, 0.8333, 0.4409], ["Ga", 1.0, 0.3333, 0.4409], ["N", 0.0, 0.5, 0.427], ["N", 0.1667, 0.8333, 0.427], ["N", 0.0, 0.0, 0.427], ["N", 0.1667, 0.3333, 0.427], ["N", 0.3333, 0.6667, 0.427], ["N", 0.3333, 0.1667, 0.427], ["N", 0.5, 0.5, 0.427], ["N", 0.6667, 0.8333, 0.427], ["N", 0.5, 0.0, 0.427], ["N", 0.6667, 0.3333, 0.427], ["N", 0.8333, 0.6667, 0.427], ["N", 0.8333, 0.1667, 0.427], ["Ga", 0.0, 0.5, 0.3844], ["Ga", 0.1667, 0.8333, 0.3844], ["Ga", 0.0, 0.0, 0.3844], ["Ga", 0.1667, 0.3333, 0.3844], ["Ga", 0.3333, 0.6667, 0.3844], ["Ga", 0.3333, 0.1667, 0.3844], ["Ga", 0.5, 0.5, 0.3844], ["Ga", 0.6667, 0.8333, 0.3844], ["Ga", 0.5, 0.0, 0.3844], ["Ga", 0.6667, 0.3333, 0.3844], ["Ga", 0.8333, 0.6667, 0.3844], ["Ga", 0.8333, 0.1667, 0.3844], ["N", 0.1667, 0.6667, 0.3704], ["N", 0.3333, 1.0, 0.3704], ["N", 0.1667, 0.1667, 0.3704], ["N", 0.3333, 0.5, 0.3704], ["N", 0.5, 0.8333, 0.3704], ["N", 0.5, 0.3333, 0.3704], ["N", 0.6667, 0.6667, 0.3704], ["N", 0.8333, 1.0, 0.3704], ["N", 0.6667, 0.1667, 0.3704], ["N", 0.8333, 0.5, 0.3704], ["N", 0.0, 0.8333, 0.3704], ["N", 1.0, 0.3333, 0.3704], ["H", 0.3333, 1.0, 0.3483], ["H", 0.1667, 0.1667, 0.3483], ["H", 0.3333, 0.5, 0.3483], ["H", 0.5, 0.8333, 0.3483], ["H", 0.6667, 0.6667, 0.3483], ["H", 0.6667, 0.1667, 0.3483], ["H", 0.8333, 0.5, 0.3483], ["H", 0.0, 0.8333, 0.3483], ["H", 1.0, 0.3333, 0.3483], ["Ga", 0.0031, 0.5054, 0.0007], ["Ga", 0.1715, 0.8352, 0.9995], ["Ga", 0.0018, 0.0007, 0.0056], ["Ga", 0.1666, 0.3361, 0.0024], ["Ga", 0.3367, 0.6723, 0.0012], ["Ga", 0.3361, 0.165, 0.9997], ["Ga", 0.4915, 0.4946, 0.9981], ["Ga", 0.6667, 0.8344, 0.996], ["Ga", 0.508, 0.0031, 0.9999], ["Ga", 0.6703, 0.3359, 0.0003], ["Ga", 0.8311, 0.6632, 0.9968], ["Ga", 0.8351, 0.1709, 0.0022], ["N", 0.1691, 0.6695, 0.0147], ["N", 0.3385, 0.0002, 0.0138], ["N", 0.1686, 0.1689, 0.0142], ["N", 0.3319, 0.5018, 0.0146], ["N", 0.5079, 0.8377, 0.0142], ["N", 0.5005, 0.3335, 0.0132], ["N", 0.6629, 0.6643, 0.0109], ["N", 0.8344, 0.0017, 0.0132], ["N", 0.6711, 0.1704, 0.0157], ["N", 0.8357, 0.5034, 0.0139], ["N", 0.9989, 0.8319, 0.0128], ["N", 0.0011, 0.3351, 0.0151], ["Ga", 0.1672, 0.6669, 0.0565], ["Ga", 0.3347, 0.9998, 0.056], ["Ga", 0.1685, 0.1683, 0.0572], ["Ga", 0.3341, 0.5011, 0.0566], ["Ga", 0.5018, 0.8346, 0.0561], ["Ga", 0.5005, 0.3339, 0.0558], ["Ga", 0.6658, 0.6664, 0.0546], ["Ga", 0.8311, 0.9996, 0.0566], ["Ga", 0.6665, 0.1671, 0.0571], ["Ga", 0.8335, 0.5005, 0.0561], ["Ga", 0.9994, 0.8306, 0.0563], ["Ga", 0.9999, 0.3339, 0.0571], ["N", 0.0, 0.5, 0.0704], ["N", 0.1667, 0.8333, 0.0704], ["N", 0.0, 0.0, 0.0704], ["N", 0.1667, 0.3333, 0.0704], ["N", 0.3333, 0.6667, 0.0704], ["N", 0.3333, 0.1667, 0.0704], ["N", 0.5, 0.5, 0.0704], ["N", 0.6667, 0.8333, 0.0704], ["N", 0.5, 0.0, 0.0704], ["N", 0.6667, 0.3333, 0.0704], ["N", 0.8333, 0.6667, 0.0704], ["N", 0.8333, 0.1667, 0.0704], ["Ga", 0.0, 0.5, 0.113], ["Ga", 0.1667, 0.8333, 0.113], ["Ga", 0.0, 0.0, 0.113], ["Ga", 0.1667, 0.3333, 0.113], ["Ga", 0.3333, 0.6667, 0.113], ["Ga", 0.3333, 0.1667, 0.113], ["Ga", 0.5, 0.5, 0.113], ["Ga", 0.6667, 0.8333, 0.113], ["Ga", 0.5, 0.0, 0.113], ["Ga", 0.6667, 0.3333, 0.113], ["Ga", 0.8333, 0.6667, 0.113], ["Ga", 0.8333, 0.1667, 0.113], ["N", 0.1667, 0.6667, 0.1269], ["N", 0.3333, 1.0, 0.1269], ["N", 0.1667, 0.1667, 0.1269], ["N", 0.3333, 0.5, 0.1269], ["N", 0.5, 0.8333, 0.1269], ["N", 0.5, 0.3333, 0.1269], ["N", 0.6667, 0.6667, 0.1269], ["N", 0.8333, 1.0, 0.1269], ["N", 0.6667, 0.1667, 0.1269], ["N", 0.8333, 0.5, 0.1269], ["N", 0.0, 0.8333, 0.1269], ["N", 1.0, 0.3333, 0.1269], ["Ga", 0.1667, 0.6667, 0.1695], ["Ga", 0.3333, 1.0, 0.1695], ["Ga", 0.1667, 0.1667, 0.1695], ["Ga", 0.3333, 0.5, 0.1695], ["Ga", 0.5, 0.8333, 0.1695], ["Ga", 0.5, 0.3333, 0.1695], ["Ga", 0.6667, 0.6667, 0.1695], ["Ga", 0.8333, 1.0, 0.1695], ["Ga", 0.6667, 0.1667, 0.1695], ["Ga", 0.8333, 0.5, 0.1695], ["Ga", 0.0, 0.8333, 0.1695], ["Ga", 1.0, 0.3333, 0.1695], ["N", 0.0, 0.5, 0.1834], ["N", 0.1667, 0.8333, 0.1834], ["N", 0.0, 0.0, 0.1834], ["N", 0.1667, 0.3333, 0.1834], ["N", 0.3333, 0.6667, 0.1834], ["N", 0.3333, 0.1667, 0.1834], ["N", 0.5, 0.5, 0.1834], ["N", 0.6667, 0.8333, 0.1834], ["N", 0.5, 0.0, 0.1834], ["N", 0.6667, 0.3333, 0.1834], ["N", 0.8333, 0.6667, 0.1834], ["N", 0.8333, 0.1667, 0.1834], ["Ga", 0.0, 0.5, 0.226], ["Ga", 0.1667, 0.8333, 0.226], ["Ga", 0.0, 0.0, 0.226], ["Ga", 0.1667, 0.3333, 0.226], ["Ga", 0.3333, 0.6667, 0.226], ["Ga", 0.3333, 0.1667, 0.226], ["Ga", 0.5, 0.5, 0.226], ["Ga", 0.6667, 0.8333, 0.226], ["Ga", 0.5, 0.0, 0.226], ["Ga", 0.6667, 0.3333, 0.226], ["Ga", 0.8333, 0.6667, 0.226], ["Ga", 0.8333, 0.1667, 0.226], ["N", 0.1667, 0.6667, 0.2399], ["N", 0.3333, 1.0, 0.2399], ["N", 0.1667, 0.1667, 0.2399], ["N", 0.3333, 0.5, 0.2399], ["N", 0.5, 0.8333, 0.2399], ["N", 0.5, 0.3333, 0.2399], ["N", 0.6667, 0.6667, 0.2399], ["N", 0.8333, 1.0, 0.2399], ["N", 0.6667, 0.1667, 0.2399], ["N", 0.8333, 0.5, 0.2399], ["N", 0.0, 0.8333, 0.2399], ["N", 1.0, 0.3333, 0.2399], ["H", 0.3333, 1.0, 0.2621], ["H", 0.1667, 0.1667, 0.2621], ["H", 0.3333, 0.5, 0.2621], ["H", 0.5, 0.8333, 0.2621], ["H", 0.6667, 0.6667, 0.2621], ["H", 0.6667, 0.1667, 0.2621], ["H", 0.8333, 0.5, 0.2621], ["H", 0.0, 0.8333, 0.2621], ["H", 1.0, 0.3333, 0.2621], ["O", 0.8012, 0.0076, 0.8441], ["O", 0.1638, 0.8183, 0.9613], ["O", 0.9942, 0.1985, 0.8069], ["O", 0.7868, 0.5462, 0.6948], ["Si", 0.6605, 0.4581, 0.8759], ["O", 0.472, 0.0148, 0.879], ["Si", 0.2085, 0.4876, 0.671], ["Si", 0.9154, 0.6698, 0.6784], ["O", 0.2615, 0.7021, 0.728], ["O", 0.5286, 0.481, 0.8794], ["O", 0.6826, 0.1772, 0.9136], ["O", 0.1251, 0.3578, 0.6492], ["O", 0.0047, 0.725, 0.9146], ["O", 0.2313, 0.4352, 0.8005], ["Si", 0.3018, 0.1331, 0.928], ["O", 0.0131, 0.7368, 0.8435], ["Si", 0.4739, 0.502, 0.6838], ["Si", 0.9944, 0.552, 0.7784], ["O", 0.6855, 0.3153, 0.647], ["O", 0.0018, 0.5624, 0.7436], ["O", 0.2572, 0.2534, 0.9193], ["O", 0.651, 0.1825, 0.6949], ["O", 0.0619, 0.8525, 0.751], ["Si", 0.8867, 0.0294, 0.8761], ["Si", 0.2893, 0.3881, 0.9395], ["O", 0.331, 0.541, 0.8657], ["O", 0.5761, 0.6644, 0.694], ["Si", 0.3672, 0.6927, 0.929], ["In", 0.1167, 0.9346, 0.7092], ["Si", 0.0832, 0.3378, 0.7862], ["O", 0.4195, 0.701, 0.8051], ["O", 0.468, 0.4988, 0.824], ["O", 0.3238, 0.9964, 0.6982], ["Si", 0.1093, 0.6132, 0.7159], ["O", 0.983, 0.4032, 0.7857], ["O", 0.8232, 0.6334, 0.9583], ["Si", 0.1178, 0.1644, 0.7444], ["O", 0.0203, 0.4885, 0.9618], ["O", 0.9852, 0.0306, 0.6505], ["In", 0.3977, 0.9071, 0.7322], ["Si", 0.058, 0.9614, 0.7731], ["O", 0.3158, 0.0585, 0.8424], ["O", 0.5909, 0.0882, 0.7474], ["O", 0.5251, 0.8826, 0.7028], ["O", 0.6783, 0.3124, 0.9615], ["O", 0.1165, 0.6686, 0.7993], ["O", 0.8502, 0.2109, 0.9595], ["O", 0.2927, 0.5191, 0.9221], ["In", 0.1108, 0.9542, 0.8466], ["O", 0.7133, 0.7446, 0.792], ["O", 0.5694, 0.0339, 0.9621], ["O", 0.3839, 0.9371, 0.7758], ["O", 0.5262, 0.7692, 0.9162], ["Si", 0.5377, 0.0489, 0.7876], ["O", 0.7045, 0.5987, 0.7443], ["In", 0.1316, 0.4352, 0.878], ["O", 0.7615, 0.5151, 0.9039], ["Si", 0.8952, 0.1772, 0.8347], ["Si", 0.3959, 0.5492, 0.7993], ["O", 0.1134, 0.3008, 0.7539], ["O", 0.5007, 0.4849, 0.6504], ["O", 0.9883, 0.2012, 0.8657], ["Si", 0.6934, 0.8375, 0.9236], ["O", 0.3338, 0.1461, 0.6506], ["O", 0.5745, 0.2078, 0.7938], ["O", 0.732, 0.5166, 0.8439], ["Si", 0.3411, 0.0134, 0.6626], ["O", 0.8465, 0.222, 0.7339], ["O", 0.4591, 0.1959, 0.9164], ["O", 0.6712, 0.0085, 0.7898], ["O", 0.6458, 0.8048, 0.7423], ["O", 0.2638, 0.7485, 0.9163], ["O", 0.2858, 0.1216, 0.9625], ["O", 0.784, 0.982, 0.9038], ["O", 0.2696, 0.8001, 0.8484], ["O", 0.4171, 0.4361, 0.9613], ["O", 0.004, 0.9116, 0.8057], ["O", 0.4701, 0.5523, 0.768], ["O", 0.8479, 0.535, 0.7914], ["Si", 0.5545, 0.1656, 0.8942], ["O", 0.3157, 0.4624, 0.691], ["Si", 0.6731, 0.477, 0.7205], ["O", 0.7302, 0.8098, 0.6466], ["O", 0.4982, 0.0379, 0.6507], ["Si", 0.4811, 0.5651, 0.8568], ["In", 0.7214, 0.3529, 0.8181], ["O", 0.6074, 0.7268, 0.8555], ["Si", 0.854, 0.9123, 0.6678], ["O", 0.6956, 0.3601, 0.7364], ["In", 0.8394, 0.6924, 0.8161], ["Si", 0.6621, 0.172, 0.6608], ["Si", 0.7032, 0.2222, 0.728], ["Si", 0.1636, 0.8147, 0.9268], ["O", 0.9236, 0.8226, 0.6842], ["O", 0.6129, 0.2927, 0.8708], ["O", 0.2179, 0.8698, 0.6492], ["O", 0.0659, 0.5289, 0.8498], ["Si", 0.6844, 0.1813, 0.9485], ["O", 0.7809, 0.936, 0.6967], ["O", 0.9161, 0.6438, 0.6445], ["O", 0.3753, 0.7024, 0.9634], ["O", 0.0587, 0.7089, 0.6965], ["O", 0.1371, 0.3285, 0.9602], ["O", 0.8151, 0.2585, 0.8372], ["Si", 0.6191, 0.8152, 0.7059], ["In", 0.6014, 0.8509, 0.8227], ["Si", 0.0022, 0.3513, 0.9467], ["O", 0.96, 0.0228, 0.7561], ["O", 0.2965, 0.6314, 0.6523], ["Si", 0.84, 0.6564, 0.9238], ["O", 0.7194, 0.87, 0.9581], ["O", 0.0943, 0.4948, 0.693], ["Si", 0.1213, 0.6779, 0.8352], ["O", 0.7668, 0.1231, 0.6483], ["O", 0.5087, 0.9883, 0.8251], ["O", 0.1963, 0.1183, 0.7693], ["O", 0.0054, 0.3465, 0.9128], ["O", 0.5203, 0.4158, 0.7059], ["In", 0.7756, 0.0296, 0.7517], ["O", 0.7631, 0.7439, 0.9145], ["Si", 0.3883, 0.9649, 0.8479], ["O", 0.216, 0.975, 0.9143], ["O", 0.1389, 0.1313, 0.712], ["O", 0.9832, 0.9618, 0.8761], ["Si", 0.6309, 0.6697, 0.7619]]}, "definitions": "The barrier for holes is the channel's valence edge less the insulator's, and that for electrons is the insulator's conduction edge less the channel's. By our own rule, the glass's valence edge passes over one filled level for every 20 anions, which in oxides usually puts it 0.2 to 0.7 eV under the highest, and with nitrogen can put it further. Its conduction edge passes over up to as many empty levels that are spread over fewer than ten atoms.", "run_times": ["r²SCAN and HSE06 on the channel's crystal (4 atoms): 11 s on 16 vCPUs (Intel Xeon).", "melt, quench and vibrations of the glass with PET-MAD, 6 runs (116 atoms): 4,463 to 4,695 s each on 4 vCPUs (AMD EPYC).", "r²SCAN relaxation of the glass in the DFT code, 6 runs (116 atoms): 132 to 743 s each on 16 vCPUs (AMD EPYC, Intel Xeon).", "levels of the glass in the DFT code, once with HSE06 and twice with dielectric-dependent PBE0, 6 runs (116 atoms): 223 to 407 s each on 16 vCPUs (AMD EPYC).", "melt and quench of the insulator on the channel with PET-MAD, 10 runs (293 atoms): 1,203 to 4,029 s each on 16 vCPUs (AMD EPYC).", "r²SCAN relaxation of the stack in the DFT code, 10 runs (383 atoms): 276 to 1,122 s each on 16 vCPUs (AMD EPYC, Intel Xeon)."]}